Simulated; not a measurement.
{"formula": "BaCaHgSb2", "space_group": "Cmc2_1", "property": "band gap", "method": {"name": "HSE06, without phonons or spin–orbit coupling, but for the values that name the coupling", "program": "dft", "known_error": "In our tests on 27 semiconductors to which it gave under 1 eV, HSE06 missed the measured gap by 0.2 eV on average."}, "notes": ["The change that spin–orbit coupling makes to the gap is from HSE06 made self-consistent with it.", "In our tests on 16 gaps under 4 eV, HSE06 with the coupling was 0.2 eV narrower than measured on average, and it can be 1 eV narrower in an ionic crystal.", "Coordinates of k are in the reciprocal axes of the conventional cell.", "The remaining notes are on the crystal's structure and ground state.", "The ground state's two gaps alone don't show whether spin–orbit coupling has inverted the bands."], "caution": "Some of these results are doubtful; see the notes after them.", "values": {"band_gap_eV": 0.63, "gap_type": "indirect, but nearly direct", "valence_top_at": "Γ", "conduction_bottom_at": "zone-boundary point k = (0, 1, 0)", "least_direct_gap_eV": 0.65, "least_direct_gap_at": "Γ", "band_gap_with_spin_orbit_eV": 0.43, "least_direct_gap_with_spin_orbit_eV": 0.45}, "structure": {"cell": {"a": 4.717, "b": 18.631, "c": 7.409}, "sites": [["Ba", "4a", 0, 0.1978, 0], ["Ca", "4a", 0, 0.0182, 0.307], ["Hg", "4a", 0, 0.4035, 0.1466], ["Sb", "4a", 0, 0.1658, 0.5167], ["Sb", "4a", 0, 0.4406, 0.5311]], "relaxed_in": "r²SCAN+rVV10", "starting_structure": "a calculated one from the Open Quantum Materials Database"}, "ground_state": {"method": "r²SCAN+rVV10", "program": "dft", "energy_above_hull_meV_per_atom": 0, "band_gap_eV": 0.41, "band_gap_with_spin_orbit_eV": 0.25, "magnetic_order": "none"}, "notes_on_the_results": {"notes": ["In so narrow a gap the coupling may have inverted the bands, which this calculation doesn't check."]}, "run_times": {"this_property": ["HSE06 single point with band energies, 2 runs (10 atoms): 16 s (36 k-points, bands at 3 k-points) and 32 s (48 k-points, bands at 2 k-points) on 16 vCPUs.", "HSE06+SOC single point (10 atoms, 36 k-points): 87 s on 16 vCPUs (AMD EPYC).", "HSE06+SOC single point with band energies (10 atoms, 36 k-points, bands at 4 k-points): 3.7 min on 32 vCPUs (Intel Xeon).", "Together these used 2.6 vCPU-hours."]}}